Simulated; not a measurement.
{"formula": "K2NaUBr6", "space_group": "P2_1/c", "property": "effective masses", "method": {"name": "r²SCAN+U without spin–orbit coupling or phonons, as the bare bands' conductivity masses, averaged over each edge's carriers at 300 K", "program": "The DFT code and BoltzTraP2 26.3.1"}, "notes": ["A carrier's mass is the harmonic mean over directions.", "The distance to the next band is the least at one k-point, among the states within 0.1 eV of the edge.", "A density-of-states mass is that of one band with both spins which would hold as many carriers.", "The moments are held in their order, which a real crystal may have lost at 300 K. Another order, even of nearly the same energy, can halve or double a heavy mass.", "Values are capped at 50 mₑ. A heavier mass is only rough, and the interpolation's noise can make it far too light.", "These masses can depend strongly on the U, and with the same U two codes differed by a quarter in one of our tests. Real carriers in such a crystal may hop as small polarons, which are left out.", "In reality an actinide's 5f bands are much changed by spin–orbit coupling and by correlation, which are left out, so the figures for any edge that is made of them are only a rough guide.", "Coordinates of k are in the reciprocal axes of the conventional cell.", "The remaining notes are on the crystal's structure and ground state.", "The ground state's moments on uranium are the spins alone, without the orbital moments that spin–orbit coupling brings. The real moments on uranium, and their order, may be quite different, or they may vanish.", "In our tests on UO₂, CeO₂ and CeF₃, the gap in r²SCAN+U was about 1 to 3 eV too narrow (against the measured gaps in Chen and Kaltsoyannis, J. Phys. Chem. C 126, 11426, 2022; Lukens et al., Chemical Science, 2023; and Itoh et al., Journal of Luminescence, 2009).", "With spin–orbit coupling a gap in r²SCAN+U is usually too narrow, so it needn't be nearer the real one than the gap without.", "r²SCAN+U can choose the wrong magnetic order, or give one to a crystal that really has none."], "caution": "Some of these results are doubtful; see the notes after them.", "values": {"electron_mass_mₑ": "over 50", "electron_masses_by_direction_mₑ": {"at 12° from the normal to the ab plane": 45, "along b": "over 50", "at 12° from a": "over 50"}, "electron_density_of_states_mass_mₑ": 15, "effective_density_of_conduction_states_at_300_K_per_cm3": 1.5e+21, "conduction_bottom_at": "zone-boundary point k = (0.5, 0, 0)", "distance_to_the_next_conduction_band_of_its_spin_eV": 0.0, "distance_to_the_conduction_bottom_of_the_other_spin_eV": 0.22, "hole_mass_mₑ": "over 50", "hole_masses_by_direction_mₑ": {"at 17° from the normal to the bc plane": "over 50", "along b": "over 50", "at 17° from c": "over 50"}, "hole_density_of_states_mass_mₑ": 25, "effective_density_of_valence_states_at_300_K_per_cm3": 3.2e+21, "valence_top_at": "zone-boundary point k = (0.5, 0, 0)", "distance_to_the_next_valence_band_of_its_spin_eV": 0.0, "distance_to_the_valence_top_of_the_other_spin_eV": 2.54}, "structure": {"cell": {"a": 7.638, "b": 8.176, "c": 13.329, "beta": 123.71}, "sites": [["K", "4e", 0.214, 0.084, 0.7457], ["Na", "2a", 0, 0, 0], ["U", "2d", 0.5, 0, 0.5], ["Br", "4e", 0.132, 0.1915, 0.4422], ["Br", "4e", 0.2543, 0.6984, 0.439], ["Br", "4e", 0.3701, 0.0372, 0.2499]], "relaxed_in": "r²SCAN+U (U = 1 eV on uranium)", "starting_structure": "a calculated one from the Alexandria database"}, "ground_state": {"method": "r²SCAN+U", "program": "dft", "energy_above_hull_meV_per_atom": 21, "magnetic_order": "ferromagnetic", "kind_of_order_is_decided_in_this_method": false}, "notes_on_the_results": {"notes": ["Electrons, whose edge lies at the zone-boundary point k = (0.5, 0, 0): 45.3 mₑ at 12° from the normal to the ab plane, 58 along b and 75 at 12° from a, with a harmonic mean of 57. Their density-of-states mass, that of one band with both spins which would hold as many carriers as all their valleys do, is 15.5 mₑ. At the edge's own wavevector, the next band of its spin lies 0.03 eV higher. Among the states within 0.1 eV of the edge, that vertical distance falls to zero. The other spin's edge lies about 0.22 eV higher.", "Holes, whose edge lies at the zone-boundary point k = (0.5, 0, 0): 230 mₑ at 17° from the normal to the bc plane, 300 along b and 400 at 17° from c, with a harmonic mean of 300. Their density-of-states mass, that of one band with both spins which would hold as many carriers as all their valleys do, is 25.2 mₑ. At the edge's own wavevector, the next band of its spin lies 0.02 eV lower. Among the states within 0.1 eV of the edge, that vertical distance falls to zero. The other spin's edge lies about 2.54 eV lower.", "HSE06 puts the conduction bottom at Γ, so the electrons' masses may differ from these.", "The interpolation failed our checks on a uniform k-mesh of 90 points, so these masses are from one of 240, with any finer points near the band edges.", "A check of the slopes at some points suggests that the interpolation makes the electrons about 12% too heavy.", "A check of the slopes at some points suggests that the interpolation makes the holes about 14% too heavy.", "The remaining notes are on the crystal's structure and ground state.", "The magnetic order is undecided, since the lowest states are too close to rank with confidence. The spins lie 7.6 Å or more apart and hardly couple, so they would be paramagnetic at all but the lowest temperatures."], "on_the_method": {"known_error": "We have no test on magnets or on bands as narrow as its electrons' and holes', whose masses depend strongly on the functional and the U, and whose real carriers often hop as small polarons."}}, "run_times": {"this_property": ["r²SCAN+U single point with band energies, 11 runs (20 atoms, 72 k-points, spin-polarised): from 93 s (bands at 106 k-points) to 7.0 min (bands at 320 k-points) on 16 vCPUs, summing to 42 min.", "BoltzTraP2, band interpolation and Boltzmann transport (20 atoms, 20 bands, 140 irreducible k-points): 5 s on 4 vCPUs (Intel Xeon).", "BoltzTraP2, band interpolation and Boltzmann transport (20 atoms, 20 bands, 519 irreducible k-points): 66 s on 32 vCPUs (AMD EPYC).", "Together these used 12 vCPU-hours."]}}